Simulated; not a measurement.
{"formula": "Ba2PtInO6", "space_group": "R-3m", "property": "magnetic ground state among collinear orders", "method": {"name": "r²SCAN", "program": "dft", "known_error": "On oxides and halides that come out as metals without a U in our tests, it told rightly whether a magnet has a net moment or is an antiferromagnet in 25 of 44, and gave moments to 32 of 38 that have no magnetic order. Its competing phases and elements may have used any of our builds. Put on one zero, their energies agreed within 0.13 meV per atom in nine of ten, but about one magnetic run in fifty ended in another state."}, "notes": ["The moments are spins alone, and a site's is that within a sphere whose radius is about 0.4 of its atom's shortest bond.", "A label such as Pt1 counts that element's sites, in the structure's order.", "The values with spin–orbit coupling rest on a further run, with no atom moved and the spins started along c. All the others leave it out.", "Without a U, r²SCAN can turn an insulating oxide or halide with moments into a metal.", "The magnetic orders were compared without spin–orbit coupling, which is strong on Pt, and can change which is lowest.", "r²SCAN can give a metal moments that are too large, or that the real one lacks, and can choose the wrong order."], "caution": "Some of these results are doubtful; see the notes after them.", "structure": {"cell": {"a": 5.875, "c": 29.692}, "sites": [["Ba", "6c", 0, 0, 0.1313], ["Ba", "6c", 0, 0, 0.2854], ["Pt", "3a", 0, 0, 0], ["Pt", "3b", 0, 0, 0.5], ["In", "6c", 0, 0, 0.4074], ["O", "18h", 0.156, 0.844, 0.4587], ["O", "18h", 0.1573, 0.8427, 0.0384]], "relaxed_in": "r²SCAN", "starting_structure": "a calculated one from the Alexandria database"}, "values": {"magnetic_order": "ferromagnetic", "kind_of_order_is_decided_in_this_method": true, "net_moment_μB_per_formula_unit": 1.0, "magnetisation_T": 0.079, "site_moments_μB": {"Pt1": 0.39, "Pt2": 0.27, "O1": 0.07, "O2": 0.1}, "spin_polarisation_at_fermi_level_percent": -100, "whole_band_gap_of_the_insulating_spin_eV": 2.15, "with_spin_orbit": {"sizes_of_spin_moments_μB": {"Pt": 0.26}, "net_spin_moment_μB_per_formula_unit": 0.77}, "without_it_on_the_same_k_points": {"sizes_of_spin_moments_μB": {"Pt": {"from": 0.27, "to": 0.39}}, "net_spin_moment_μB_per_formula_unit": 1.0}, "list_of_orders": [{"order": "parallel spins", "energy_meV_per_magnetic_atom": 0}, {"order": "spins opposed in none of the Pt1–Pt1 pairs at 5.88 Å, none of the Pt2–Pt2 pairs at 5.88 Å and half of the Pt1–Pt2 pairs at 6.00 Å", "energy_meV_per_magnetic_atom": 10.4}, {"order": "spins opposed in none of the Pt1–Pt1 pairs at 5.88 Å, none of the Pt2–Pt2 pairs at 5.88 Å and all of the Pt1–Pt2 pairs at 6.00 Å", "energy_meV_per_magnetic_atom": 22}]}, "ground_state": {"method": "r²SCAN", "program": "dft", "energy_above_hull_meV_per_atom": 35}, "notes_on_the_results": {"notes": ["By their coarse meshes of k-points, the list's energies can be several meV off.", "The polarisation is averaged over about 0.1 eV, and is negative since it favours the minority spin.", "This is the lowest state found from ten collinear starts. The list's distances and energies, per Pt, are from rougher runs with fewer k-points, on the structure relaxed from parallel spins. With the full k-points, and relaxed only where that promised a gain, the best other state of short period (spins opposed in none of the Pt1–Pt1 pairs at 5.88 Å, none of Pt2–Pt2 at 5.88 Å and all of Pt1–Pt2 at 6.00 Å) lies 22 meV per Pt higher. An order that turns over less often, as with two layers up and two down, or unevenly, as with one spin in four, lies closer to parallel spins, at +9.3 meV per Pt with the full k-points, but isn't counted as the best other state. The list leaves out further states, from +28 up.", "The Pt ions lie on a symmetry axis and, by a rough count from the net moment, may have their d level partly filled. Uniform strains that split it led to no clearly lower state, but no run started from a Jahn–Teller distortion that alternates from ion to ion. So r²SCAN could have missed a gap that needs such a distortion, or an order of the orbitals or charges.", "It is a half-metal, with its gap in the majority spin.", "Spin–orbit coupling takes the ground state's density of states at the Fermi level from 0.48 to 0.33 per eV per atom."]}}